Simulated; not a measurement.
{"formula": "SrAgAu", "space_group": "P-6m2", "property": "relaxed structure and formation energy", "method": {"name": "r²SCAN", "program": "dft", "known_error": "On alloys and other crystals with few anions or none in our tests, it missed measured formation enthalpies by 0.05 eV per atom and volumes by 1.5% on average. Its competing phases and elements may have used any of our builds. Put on one zero, their energies agreed within 0.13 meV per atom in nine of ten, but about one magnetic run in fifty ended in another state."}, "notes": ["A learned potential took the relaxation's first steps, and DFT finished it. No distortion of lower symmetry was looked for, except any that an order of spins or orbitals brings, so the crystal may be unstable against one.", "The values with spin–orbit coupling rest on a further run, with no atom moved. All the others leave it out.", "The hull is built from a list of measured and predicted phases of these elements, in the same method. Most of those were relaxed by a learned potential and then loosely by DFT, which in a few left the potential's cell as it was.", "In our tests the cohesive energies of 22 transition metals missed by 0.4 eV per atom on average, and a compound carries its elements' errors in proportion.", "The states at the Fermi level are averaged over about 0.1 eV.", "The formation energy is relative to fcc Sr (ferromagnetic in r²SCAN, unlike the real metal; the moments lower that metal by about 8 meV per Sr atom), fcc Ag and fcc Au."], "values": {"formation_energy_eV_per_atom": -0.559, "energy_above_hull_meV_per_atom": 17, "cohesive_energy_eV_per_atom": 3.25, "band_gap_eV": 0.0, "states_at_fermi_level_per_eV_per_atom": 0.32, "unenhanced_sommerfeld_coefficient_mJ_per_K2_per_mol_of_atoms": 0.75, "density_g_per_cm3": 8.39, "volume_Å3_per_atom": 25.88, "magnetic_order": "none", "formation_energy_with_spin_orbit_eV_per_atom": -0.554, "band_gap_with_spin_orbit_eV": 0.0, "states_at_fermi_level_with_spin_orbit_per_eV_per_atom": 0.33, "dimensions_of_bonding": 3, "is_polar": false, "nearest_neighbours_Å": {"Ag–Au": 2.74, "Sr–Au": 3.39}, "neighbours": {"Sr": "6 Au at 3.39 Å, 6 Ag at 3.39 Å and 2 Sr at 3.97 Å", "Ag": "3 Au at 2.74 Å and 6 Sr at 3.39 Å", "Au": "3 Ag at 2.74 Å and 6 Sr at 3.39 Å"}, "shortest_distances_of_other_pairs_Å": {"Ag–Ag": 3.97, "Au–Au": 3.97}, "lowest_mixture_of_other_formulas": [{"formula": "Sr4Ag3Au5", "space_group": "Pm", "share_of_atoms": 0.5, "formation_energy_eV_per_atom": -0.631, "structure_is_by_analogy": true}, {"formula": "SrAg5", "space_group": "P6/mmm", "share_of_atoms": 0.25, "formation_energy_eV_per_atom": -0.181, "structure_is_from": "the Materials Project"}, {"formula": "SrAu", "space_group": "P2_1/m", "share_of_atoms": 0.25, "formation_energy_eV_per_atom": -0.822, "structure_is_from": "the Materials Project"}], "energy_above_that_mixture_meV_per_atom": 7}, "structure": {"cell": {"a": 4.75, "c": 3.974}, "sites": [["Sr", "1a", 0, 0, 0], ["Ag", "1d", "1/3", "2/3", 0.5], ["Au", "1f", "2/3", "1/3", 0.5]], "relaxed_in": "r²SCAN", "before_relaxation": {"source": "a calculated one from the Alexandria database", "space_group": "P-6m2", "cell": {"a": 4.818, "c": 3.953}, "sites": [["Sr", "1a", 0, 0, 0], ["Ag", "1d", "1/3", "2/3", 0.5], ["Au", "1f", "2/3", "1/3", 0.5]]}}, "notes_on_the_results": {"notes": ["The crystal lies 17 meV per atom above another structure of this formula, one built by analogy with a form of SrAuIn, in space group Pnma. That structure has a formation energy of −0.576 eV per atom and 25.0 Å³ per atom, and is listed with 12 atoms in its primitive cell. On its own mesh of k-points, that structure's gap is zero in r²SCAN.", "No lower state came from starting with parallel spins."]}, "run_times": {"relaxation_and_ground_state": ["The learned potential PET-MAD, first guess at the structure, which DFT may not use (3 atoms): 10 s on 4 vCPUs (AMD EPYC).", "r²SCAN single point, 4 runs (3 atoms): from 5 s (576 k-points, light settings) to 11 s (150 k-points, spin-polarised) on 4 vCPUs, summing to 31 s.", "r²SCAN relaxation (3 atoms, 640 k-points, 5 steps): 30 s on 4 vCPUs (Intel Xeon).", "r²SCAN relaxation (3 atoms, 3,332 k-points, 5 steps): 10 s on 16 vCPUs (AMD EPYC).", "r²SCAN single point with band energies (3 atoms, 640 k-points, bands at 234 k-points): 29 s on 4 vCPUs (Intel Xeon).", "r²SCAN single point with density of states (3 atoms, 2,160 k-points): 34 s on 4 vCPUs (Intel Xeon).", "r²SCAN+SOC single point with density of states (3 atoms, 2,160 k-points): 17 s on 16 vCPUs (AMD EPYC).", "Together these used 16 vCPU-minutes."]}}